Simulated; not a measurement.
{"defect": "a vacancy of O", "place": "2.8 Å into the amorphous Al₂O₃ from interface 2, monolayer MoS₂ over amorphous Al₂O₃", "stack": "amorphous Al₂O₃ on monolayer MoS₂", "series": ["the O vacancy in a stack of amorphous Al₂O₃ on monolayer MoS₂, by its depth at interface 2, monolayer MoS₂ over amorphous Al₂O₃"], "model": "The clean cell has 210 atoms and is 12.7 × 11.0 Å in the plane. It repeats 6 Å of monolayer MoS₂ and 13 Å of amorphous Al₂O₃, with no vacuum. The periodic stack alternates unstrained monolayer MoS₂ with amorphous Al₂O₃, whose outermost O atoms are 11 Å apart, across van der Waals gaps. The oxide's faces have 2.9 hydroxyl groups per nm². The oxide was melted and quenched alone, between flat walls, on the learned potential NEP89, and then annealed on the learned potential PET-MAD, while a restraint kept the film from polarising along the normal. This one was chosen from 8 that r²SCAN+rVV10 relaxed, by their energies, gaps, built-in fields and odd coordinations. r²SCAN+rVV10 aged it by keeping whichever of 168 local disturbances lowered it, and relaxed its atoms and its period. It is one model of many possible local structures. The disorder of so small a cell leaves a built-in field of about 0.4 V/nm in the film, in HSE06, which shifts its levels with depth.", "method": "Plane-wave PAW DFT in our DFT code, with waves that fade out about a cutoff of 510 eV and end at 561, the one k-point (¼, ¼, ¼) and 0.01 eV of Gaussian smearing. The meta-GGA r²SCAN and the screened hybrid HSE06 each relaxed all the atoms, at a fixed lattice. In this stack r²SCAN has rVV10 and HSE06 has D3(BJ), and the others have no dispersion. In the model that corrects for periodic images, the sheet has its bulk crystal's permittivities over one layer's spacing, and a further 0.6 Å of vacuum, with smoothed edges, parts it from the insulator on each side. That width was fitted to the far atoms' potentials in 58 charged states of such stacks with glasses, and in five with h-BN. The learned potential PET-MAD, which knows no charge, relaxed 52 starts near this site and proposed 8 forms. Rough neutral single points, and then the relaxed states' orbitals, suggested which charges could be stable with the Fermi level between about -1.0 and 3.7 eV on HSE06's scale below. No charge past ±4 was tried, nor past ±2 in a cell that differs from the clean one only by an O atom or an added H. r²SCAN relaxed the likeliest forms, and some that were built by rule, with the charge +2, +1 or 0. In each charge that it held, it also relaxed any new form among the lowest two that another learned potential found from those forms and 32 or more distortions. That search had two rounds, whose starts and forms are counted together, repeats included. The second had more and other distortions, and handed up to twice as many forms to r²SCAN. HSE06 relaxed the lowest of them and further starts, with the charge +2, +1 or 0. Each charge's lowest state was then solved again, in every functional, with a free spin and a search for lower electronic states. A charge counts only if it stays at the defect. Its periodic images are removed by this study's own solution of Komsa and Pasquarello's model, with a Gaussian charge and a fitted dipole between layers of calculated permittivity, lined up at the far atoms. As a check, HSE06 relaxed each state again in a cell of twice the area, without that search. A layer's band edges are calculated apart, in the same functional on a k-mesh, and lined up by the potential at its inner atoms. They are the bulk material's, and lack a thin layer's confinement, though a monolayer's are those of the lone sheet. A crystal's have r²SCAN's shift from spin–orbit coupling, which nothing else has, and a glass's lie in the tails of its bands. No energy has vibrations or temperature.", "known_errors": "Against 10 measured levels of dangling bonds at Si and SiC under SiO₂, HSE06 was 0.58 eV off on average (28% of the gap). That failed our check, as it did no better between like cases than predicting no change. On Si its +1/0 levels were on average 0.31 eV too low (28%), and its 0/−1 levels 0.13 eV too high (12%). On SiC those of a C adatom over a second-layer C, which may not be the measured centre, were 2.01 eV too high (62%). Against 46 measured levels of main-group defects in bulk crystals, placed in the middle of such stacks' channels, HSE06 gave a value for 43, and was 0.13 eV off on average (7% of the gap). That missed our marks, but beat predicting no change between like cases. Against 24 measured levels of transition metals placed likewise, HSE06 was 0.18 eV off on average (13% of the gap). That passed our check. Against 9 measured levels in insulators, which are less surely assigned, HSE06 gave a value for 7, and was 0.54 eV off on average (8% of the insulator's calculated gap), mostly too low. That missed our marks, but beat predicting no change between like cases. Against 36 measured valence offsets at insulators, HSE06 was 0.73 eV off on average (36% of their size), mostly too low. That missed our marks, but beat predicting no change between like cases. HSE06's isotropic hyperfine couplings were a median of 22% from 9 measured ones. That missed our marks, but beat predicting no change between like cases. This stack's HSE06 barrier for holes from MoS₂ into amorphous Al₂O₃, as a mean over its interfaces, is 2.48 eV (75%) under one laboratory's measurement, which was probably on sapphire. A 4×4 k-mesh moved r²SCAN's formation energies of seven defects by up to 0.03 eV (about 1%) in a stack on Si that is 12 Å wide, and a Si vacancy's by 0.18 eV (about 5%) in one of 11 Å. The search for forms had one round unless the method says two, and it can miss a lower one, above all in a glass. After one round, a harder search put some charge over 0.1 eV lower in r²SCAN in 18 of 70 random defects, by 0.55 eV on average (19% of those formation energies) and up to 1.3. After two, a third round did so in 8 of 50 others, by 0.47 eV on average (23% of those formation energies) and up to 1.0. A state with fewer than two unpaired electrons had our DFT code's light search for lower electronic states, and its standard one lowered none of 180 such states. In 139 defects, VASP's r²SCAN levels on the same structures differed by 0.02 eV on average (0.8% of the first layer's HSE06 gap).", "notes": ["In r²SCAN charge +2 lies 1.12 eV lower, by its relaxation alone, once the defect has moved to a site nearby, which isn't counted here.", "In HSE06 these atoms have left their sites in the clean stack, by up to 2.4 Å: in charge +1 and 0, Al86 and O170. The energies and levels of such a charge include that rearrangement.", "No vacancy was annealed. An ionic glass can close up around an ionised one, so charge +2 may reach lower forms, which would raise its levels. In two bulk cells of amorphous IGZO, anneals gained 0.5 to 0.9 eV, though much of that may have been the glass's own ageing.", "The defect may have further levels in its own layer's wider gap, since a charge whose orbital lies in the bands of monolayer MoS₂ can't be kept on it here.", "At a level outside the gap of monolayer MoS₂, one of the two charges would in time give its carrier to those bands. It stays at the defect here, since this thin cell's gap is wider or its own atoms hold it."], "conventions": "Edges, levels and orbitals count from each functional's own valence edge of monolayer MoS₂, where that layer comes nearest to the defect. A formation energy has the Fermi level there, and exchanges atoms with O₂ molecules. Atoms keep their numbers in the clean stack. The near atoms' places count from the defect's centre, with z across the layers. Each is at its periodic image nearest that, so a bond may cross the cell's edge. An IAO charge is an atom's charge in our DFT code's intrinsic atomic orbitals. A distortion leaves out any shift of the whole sheet against the film.", "the_site_in_the_clean_stack_in_HSE06": {"atoms": [{"atom": "O201", "bonds_angstrom": ["Al 1.752", "Al 1.862", "Al 1.913"], "bond_angles_degrees": [93.7, 117.4, 131.3], "iao_charge": -0.91}], "distances_between_its_neighbours_angstrom": [2.75, 3.09, 3.34]}, "band_edges_eV": {"HSE06": {"monolayer MoS₂": {"valence": 0.0, "conduction": 2.12}, "amorphous Al₂O₃": {"valence": -1.0, "conduction": 4.44}}, "HISS": {"monolayer MoS₂": {"valence": 0.0, "conduction": 2.14}, "amorphous Al₂O₃": {"valence": -1.53, "conduction": 4.98}}, "TASK": {"monolayer MoS₂": {"valence": 0.0, "conduction": 1.76}, "amorphous Al₂O₃": {"valence": -0.47, "conduction": 5.65}}, "r²SCAN": {"monolayer MoS₂": {"valence": 0.0, "conduction": 1.73}, "amorphous Al₂O₃": {"valence": -0.51, "conduction": 3.78}}}, "lowest held charges as the Fermi level rises through the gap of monolayer MoS₂": {"HSE06": ["+2"], "HISS": ["+2"], "TASK": ["+2"], "r²SCAN": ["+2"]}, "charge_transition_levels": [{"charges": "+2/+1", "eV": {"HSE06": 2.43, "HISS": 2.55, "TASK": 1.86}, "against monolayer MoS₂": {"over the conduction edge": ["HSE06", "HISS", "TASK", "r²SCAN"]}, "in_HSE06": {"both_charges_can_be_the_lowest": true, "mass_weighted_distortion_angstrom_root_u": 17.0, "note": "The two charges differ in their bonds, so the distortion and any relaxation energy include that rebonding, which may have a barrier.", "from the edges of monolayer MoS₂, eV": {"over_valence": 2.43, "under_conduction": -0.31}, "from the edges of amorphous Al₂O₃, eV": {"over_valence": 3.43, "under_conduction": 2.01}, "at the fixed atoms of charge +1": {"vertical_level_eV": 0.59, "relaxation_energy_eV": 1.84}, "eV in a cell of twice the area": 2.5}}, {"charges": "+1/0", "eV": {"HSE06": 2.48, "r²SCAN": 2.08}, "against monolayer MoS₂": {"over the conduction edge": ["HSE06", "r²SCAN"]}, "in_HSE06": {"both_charges_can_be_the_lowest": true, "from the edges of monolayer MoS₂, eV": {"over_valence": 2.48, "under_conduction": -0.36}, "from the edges of amorphous Al₂O₃, eV": {"over_valence": 3.48, "under_conduction": 1.96}, "at the fixed atoms of charge 0": {"vertical_level_eV": 2.06, "relaxation_energy_eV": 0.42}, "eV in a cell of twice the area": 2.5}}], "U = E(q+1) + E(q−1) − 2E(q), in eV, by q": {"+1": {"HSE06": 0.05, "r²SCAN": 0.18}}, "charge_states": [{"charge": "+2", "formation_energy_eV": {"HSE06": 1.52, "HISS": 1.3, "r²SCAN": 2.44}, "in_HSE06": {"net_spin_moment_mu_B": 0, "atoms": [{"atom": "Al86", "bonds_angstrom": {"O142": 1.705, "O166": 1.708, "O176": 1.728, "O130": 1.858}, "bond_angles_degrees": [86.2, 94.1, 99.5, 106.3, 124.2, 128.3], "iao_charge": 1.37, "iao_charge_in_the_clean_stack": 1.36}, {"atom": "Al81", "bonds_angstrom": {"O197": 1.71, "O165": 1.793, "O170": 1.806, "O110": 1.875}, "bond_angles_degrees": [86.2, 89.5, 96.2, 114.7, 133.3, 142.4], "iao_charge": 1.37, "iao_charge_in_the_clean_stack": 1.34}, {"atom": "Al96", "bonds_angstrom": {"O186": 1.716, "O162": 1.768, "O110": 1.77, "O161": 1.79}, "bond_angles_degrees": [88.2, 105.0, 106.4, 106.8, 112.6, 134.8], "iao_charge": 1.38, "iao_charge_in_the_clean_stack": 1.34}, {"atom": "Al79", "bonds_angstrom": {"O112": 1.76, "O150": 1.761, "O148": 1.793, "O147": 1.798}, "bond_angles_degrees": [88.6, 97.4, 103.0, 105.3, 109.3, 144.2], "iao_charge": 1.33, "iao_charge_in_the_clean_stack": 1.31}, {"atom": "O128", "bonds_angstrom": {"Al101": 1.817, "Al67": 1.86, "Al107": 1.928}, "bond_angles_degrees": [98.9, 106.5, 143.1], "iao_charge": -0.88, "iao_charge_in_the_clean_stack": -0.87}, {"atom": "Al100", "bonds_angstrom": {"O157": 1.753, "O170": 1.762, "O166": 1.806, "O145": 2.016}, "bond_angles_degrees": [90.4, 93.9, 94.9, 102.0, 144.1, 144.3], "iao_charge": 1.39, "iao_charge_in_the_clean_stack": 1.35}, {"atom": "O112", "bonds_angstrom": {"Al79": 1.76, "Al89": 1.779, "Al107": 1.878}, "bond_angles_degrees": [95.7, 110.0, 130.3], "iao_charge": -0.9, "iao_charge_in_the_clean_stack": -0.87}, {"atom": "Al108", "bonds_angstrom": {"O178": 1.73, "O183": 1.764, "O184": 1.835, "O137": 1.842, "O116": 1.926}, "iao_charge": 1.3, "iao_charge_in_the_clean_stack": 1.26}], "distances_across_the_defect_angstrom": {"Al81–Al96": 3.2, "Al86–Al81": 4.17, "Al86–Al96": 4.4}, "new_bonds_angstrom": {"Al58–O141": 2.04, "Al86–O130": 1.86, "Al99–O135": 2.08}, "broken_bonds_angstrom": {"Al79–O128": 2.34, "Al100–O112": 2.76, "Al108–O135": 2.49}, "largest_move_of_a_host_atom_angstrom": {"within 5 Å": 0.83, "beyond": 0.57}, "included_correction_for_periodic_images_eV": 0.5, "near_atoms_angstrom": {"Al81": [-1.56, 1.6, -0.33], "O170": [0.1, 2.1, -0.84], "Al96": [-1.62, -1.59, -0.27], "O110": [-2.3, -0.03, 0.2], "Al86": [2.29, 0.22, -1.18], "O161": [-0.27, -2.61, 0.33], "O142": [2.4, -1.33, -0.47], "O186": [-1.45, -1.51, -1.98], "O165": [-1.81, 1.14, -2.05], "O176": [1.37, 0.7, -2.56], "Al56": [-0.2, 1.49, -2.69], "Al92": [1.44, -2.74, -0.1], "O166": [2.81, 1.66, -0.43], "Al100": [1.63, 2.97, -0.82], "O197": [-2.23, 2.54, 0.93], "Al104": [-2.29, -0.35, -3.11], "O162": [-2.71, -2.94, 0.06], "Al58": [-4.02, 0.22, -0.31], "O130": [3.74, 0.13, -2.33], "O157": [2.55, 4.21, 0.02], "O145": [1.09, 4.31, -2.22], "Al107": [4.67, 1.55, -1.16], "O112": [4.06, 3.04, -2.12], "Al67": [-4.81, 1.37, -2.76], "Al89": [4.19, 4.19, -0.77], "O148": [4.3, 1.5, -4.43], "Al101": [5.51, 0.28, -3.75], "O128": [6.04, 1.5, -2.51], "Al79": [4.8, 3.07, -3.72], "O184": [4.94, -0.88, -4.95], "O147": [3.72, 4.3, -4.46], "O116": [-5.78, -2.52, -4.65], "O150": [6.13, 3.74, -4.67], "O178": [-5.63, -0.35, -6.69], "Al108": [6.07, -1.67, -6.16], "O137": [4.84, -1.44, -7.51], "O183": [-6.03, -3.07, -7.07]}}, "change of HSE06's formation energy in a cell of twice the area, eV": 0.0, "higher_forms_without_the_electronic_search": {"r²SCAN": [{"eV_higher": 0.68, "net_spin_moment_mu_B": 0, "new_bonds_angstrom": {"Al58–O141": 2.04, "Al86–O143": 1.82, "Al100–O176": 1.85}, "broken_bonds_angstrom": {"Al56–O170": 3.09, "Al74–O142": 2.94, "Al79–O128": 2.7, "Al86–O176": 3.81, "Al99–O137": 2.54, "Al100–O112": 3.02, "Al100–O145": 3.42}}]}}, {"charge": "+1", "formation_energy_eV": {"HSE06": 3.95, "HISS": 3.85, "r²SCAN": 4.34}, "in_HSE06": {"net_spin_moment_mu_B": 1, "atoms": [{"atom": "Al86", "bonds_angstrom": {"O166": 1.73, "O142": 1.772, "O143": 1.921}, "bond_angles_degrees": [84.6, 92.4, 112.1], "iao_charge": 0.98, "iao_charge_in_the_clean_stack": 1.36}, {"atom": "Al81", "bonds_angstrom": {"O170": 1.702, "O197": 1.718, "O165": 1.841, "O110": 1.845}, "bond_angles_degrees": [91.7, 97.5, 104.7, 114.3, 123.1, 125.1], "iao_charge": 1.34, "iao_charge_in_the_clean_stack": 1.34}, {"atom": "Al96", "bonds_angstrom": {"O186": 1.722, "O110": 1.765, "O162": 1.778, "O161": 1.788}, "bond_angles_degrees": [88.6, 104.3, 107.5, 108.3, 108.7, 136.0], "iao_charge": 1.39, "iao_charge_in_the_clean_stack": 1.34}, {"atom": "Al56", "bonds_angstrom": {"O176": 1.738, "O165": 1.74, "O185": 1.75, "O153": 1.853}, "bond_angles_degrees": [86.1, 91.0, 109.9, 112.9, 121.8, 123.3], "iao_charge": 1.36, "iao_charge_in_the_clean_stack": 1.31}, {"atom": "O170", "bonds_angstrom": {"Al100": 1.697, "Al81": 1.702}, "bond_angles_degrees": [142.9], "iao_charge": -0.95, "iao_charge_in_the_clean_stack": -0.89}, {"atom": "Al79", "bonds_angstrom": {"O150": 1.75, "O112": 1.753, "O148": 1.784, "O147": 1.789}, "bond_angles_degrees": [90.5, 96.7, 103.1, 105.4, 110.7, 145.1], "iao_charge": 1.34, "iao_charge_in_the_clean_stack": 1.31}, {"atom": "O128", "bonds_angstrom": {"Al67": 1.81, "Al101": 1.817, "Al107": 1.869}, "bond_angles_degrees": [100.1, 104.6, 149.1], "iao_charge": -0.89, "iao_charge_in_the_clean_stack": -0.87}, {"atom": "O176", "bonds_angstrom": {"Al56": 1.738, "Al93": 1.828, "Al100": 1.848}, "bond_angles_degrees": [112.4, 116.5, 130.8], "iao_charge": -0.89, "iao_charge_in_the_clean_stack": -0.9}], "distances_across_the_defect_angstrom": {"Al81–Al96": 3.1, "Al86–Al81": 5.03, "Al86–Al96": 5.15}, "new_bonds_angstrom": {"Al58–O141": 2.03, "Al86–O143": 1.92, "Al100–O176": 1.85}, "broken_bonds_angstrom": {"Al56–O170": 3.08, "Al79–O128": 2.6, "Al86–O176": 3.92, "Al99–O137": 2.52, "Al100–O112": 2.98, "Al100–O145": 3.41}, "largest_move_of_a_host_atom_angstrom": {"within 5 Å": 2.34, "beyond": 0.59}, "hirshfeld_spins": {"Al86": 0.59}, "hyperfine_couplings_MHz": [{"atom": "Al86", "isotope": "Al-27", "isotropic": 1104.9, "principal_values": [1063.6, 1064.1, 1187.1]}, {"atom": "S5", "isotope": "S-33", "isotropic": 71.7, "principal_values": [69.8, 71.9, 73.4]}, {"atom": "O142", "isotope": "O-17", "isotropic": -51.5, "principal_values": [-67.5, -43.9, -42.9]}, {"atom": "O166", "isotope": "O-17", "isotropic": -38.4, "principal_values": [-50.1, -32.8, -32.1]}], "localised_orbitals": [{"eV": 0.97, "spin": "up", "filling": 1.0, "share_on_the_near_atoms": 0.66, "largest_shares": {"Al86": 0.54}}], "included_correction_for_periodic_images_eV": 0.13, "near_atoms_angstrom": {"O170": [0.3, 1.63, 0.21], "Al81": [-1.37, 1.44, -0.05], "Al96": [-1.52, -1.64, -0.24], "O110": [-2.27, -0.13, 0.27], "O161": [-0.19, -2.69, 0.35], "O165": [-1.54, 1.23, -1.87], "O186": [-1.37, -1.48, -1.95], "Al100": [1.73, 2.21, -0.5], "O142": [2.68, -1.51, -0.23], "O176": [1.48, 1.6, -2.23], "Al92": [1.55, -2.88, -0.03], "Al56": [-0.15, 1.63, -2.84], "Al86": [3.32, -0.18, 0.74], "O166": [3.18, 1.34, -0.06], "O197": [-2.35, 2.47, 0.92], "Al104": [-2.21, -0.29, -3.03], "Al58": [-3.94, 0.21, -0.3], "O162": [-2.65, -2.97, 0.07], "O153": [-0.51, 0.24, -4.0], "Al93": [2.69, 1.08, -3.49], "O185": [-0.61, 2.69, -4.15], "O143": [5.04, -0.27, -0.12], "Al107": [4.71, 1.44, -1.18], "O112": [4.1, 2.91, -2.17], "Al67": [-4.8, 1.34, -2.75], "O148": [4.31, 1.56, -4.44], "Al101": [5.4, 0.21, -3.63], "O128": [6.11, 1.36, -2.41], "Al79": [4.79, 3.14, -3.76], "O147": [3.68, 4.33, -4.52], "O150": [6.14, 3.81, -4.66]}}, "change of HSE06's formation energy in a cell of twice the area, eV": 0.07, "higher_forms_without_the_electronic_search": {"r²SCAN": [{"eV_higher": 0.4, "net_spin_moment_mu_B": 1}]}}, {"charge": "0", "formation_energy_eV": {"HSE06": 6.43, "r²SCAN": 6.42}, "in_HSE06": {"net_spin_moment_mu_B": 0, "atoms": [{"atom": "Al86", "bonds_angstrom": {"O166": 1.777, "O142": 1.843, "O143": 2.07}, "bond_angles_degrees": [79.2, 86.5, 103.2], "iao_charge": 0.68, "iao_charge_in_the_clean_stack": 1.36}, {"atom": "Al81", "bonds_angstrom": {"O170": 1.697, "O197": 1.718, "O165": 1.843, "O110": 1.844}, "bond_angles_degrees": [91.7, 96.9, 104.5, 114.5, 123.8, 125.1], "iao_charge": 1.34, "iao_charge_in_the_clean_stack": 1.34}, {"atom": "Al96", "bonds_angstrom": {"O186": 1.723, "O110": 1.765, "O162": 1.78, "O161": 1.789}, "bond_angles_degrees": [88.9, 104.0, 107.4, 108.2, 108.4, 136.6], "iao_charge": 1.39, "iao_charge_in_the_clean_stack": 1.34}, {"atom": "Al56", "bonds_angstrom": {"O176": 1.733, "O165": 1.742, "O185": 1.752, "O153": 1.856}, "bond_angles_degrees": [86.0, 90.8, 109.4, 112.2, 122.0, 123.9], "iao_charge": 1.36, "iao_charge_in_the_clean_stack": 1.31}, {"atom": "O170", "bonds_angstrom": {"Al81": 1.697, "Al100": 1.698}, "bond_angles_degrees": [145.7], "iao_charge": -0.95, "iao_charge_in_the_clean_stack": -0.89}, {"atom": "Al79", "bonds_angstrom": {"O150": 1.758, "O112": 1.76, "O148": 1.787, "O147": 1.813}, "bond_angles_degrees": [88.9, 97.0, 100.4, 103.1, 110.6, 148.2], "iao_charge": 1.33, "iao_charge_in_the_clean_stack": 1.31}, {"atom": "O128", "bonds_angstrom": {"Al67": 1.816, "Al101": 1.819, "Al107": 1.925}, "bond_angles_degrees": [98.5, 104.3, 144.9], "iao_charge": -0.88, "iao_charge_in_the_clean_stack": -0.87}, {"atom": "O176", "bonds_angstrom": {"Al56": 1.733, "Al93": 1.825, "Al100": 1.855}, "bond_angles_degrees": [112.7, 116.9, 130.1], "iao_charge": -0.89, "iao_charge_in_the_clean_stack": -0.9}], "distances_across_the_defect_angstrom": {"Al81–Al96": 3.1, "Al86–Al81": 5.1, "Al86–Al96": 5.19}, "new_bonds_angstrom": {"Al58–O141": 2.01, "Al86–O143": 2.07, "Al100–O176": 1.85}, "broken_bonds_angstrom": {"Al56–O170": 3.05, "Al79–O128": 2.42, "Al86–O176": 4.05, "Al99–O137": 2.53, "Al100–O112": 2.94, "Al100–O145": 3.43}, "largest_move_of_a_host_atom_angstrom": {"within 5 Å": 2.46, "beyond": 0.59}, "localised_orbitals": [{"eV": 2.03, "spin": "both", "filling": 1.0, "share_on_the_near_atoms": 0.49, "largest_shares": {"Al86": 0.4, "H209": 0.06}}], "included_correction_for_periodic_images_eV": -0.07, "near_atoms_angstrom": {"O170": [0.31, 1.63, 0.21], "Al81": [-1.36, 1.41, -0.04], "Al96": [-1.48, -1.68, -0.22], "O110": [-2.25, -0.17, 0.28], "O165": [-1.52, 1.19, -1.86], "O161": [-0.15, -2.72, 0.36], "O186": [-1.34, -1.52, -1.93], "Al100": [1.77, 2.14, -0.47], "O176": [1.51, 1.54, -2.2], "O142": [2.73, -1.54, -0.22], "Al56": [-0.11, 1.59, -2.81], "Al92": [1.6, -2.9, -0.01], "O166": [3.2, 1.25, -0.03], "Al86": [3.37, -0.24, 0.93], "O197": [-2.36, 2.42, 0.93], "Al104": [-2.18, -0.33, -3.01], "Al58": [-3.93, 0.18, -0.26], "O162": [-2.62, -3.01, 0.1], "O153": [-0.47, 0.2, -3.98], "Al93": [2.72, 1.04, -3.47], "O185": [-0.58, 2.65, -4.13], "Al107": [4.71, 1.36, -1.15], "O143": [5.11, -0.3, -0.18], "O112": [4.08, 2.83, -2.16], "Al67": [-4.78, 1.3, -2.73], "O148": [4.33, 1.51, -4.45], "Al101": [5.43, 0.16, -3.62], "O128": [6.11, 1.39, -2.47], "Al79": [4.86, 3.05, -3.72], "O147": [3.75, 4.27, -4.47], "O150": [6.19, 3.75, -4.63]}}, "change of HSE06's formation energy in a cell of twice the area, eV": 0.09, "higher_forms_without_the_electronic_search": {"r²SCAN": [{"eV_higher": 0.41, "net_spin_moment_mu_B": 0}]}}], "to_add_to_HSE06's_formation_energies_eV": {"with O from amorphous Al₂O₃ that is in equilibrium with the element Al": -5.04}, "charges_tried_and_not_held": {"HISS": {"0": "an electron lay in the stack's own empty states, wholly or in part"}, "TASK": {"0": "an electron lay in the stack's own empty states, wholly or in part"}}, "agreement_of_the_functionals": {"formation_energies_of_one_sign": "3 of 3"}, "run_times": ["r²SCAN relaxation in our DFT code, 10 runs (209 to 210 atoms): 71 to 406 s each on 16 vCPUs (AMD EPYC, Intel Xeon).", "search of the defect's forms with the learned potential PET-MAD, 2 runs (209 atoms): 308 to 348 s each on 16 vCPUs (AMD EPYC).", "r²SCAN single point with a search for lower states in our DFT code (210 atoms): 210 s on 16 vCPUs (AMD EPYC).", "r²SCAN rough single points on the proposed forms in our DFT code (209 atoms): 92 s on 16 vCPUs (AMD EPYC 9755).", "r²SCAN relaxation in our DFT code, 10 runs (209 to 210 atoms): 15 to 23 s each on one H100.", "relaxations with a learned potential, and not DFT, 6 runs (209 atoms): 8 to 21 s each on one shared H100.", "r²SCAN single point with a search for lower states in our DFT code, 5 runs (209 atoms): 12 to 20 s each on one H100.", "HSE06 relaxation in our DFT code (210 atoms): 489 s on 16 vCPUs (AMD EPYC).", "HSE06 single point with a search for lower states in our DFT code (210 atoms): 40 s on one H200.", "HSE06 relaxation in our DFT code, 6 runs (209 to 419 atoms): 21 to 76 s each on one H100.", "HSE06 single point with a search for lower states in our DFT code, 5 runs (209 atoms): 29 to 38 s each on one H100.", "HISS single point with a search for lower states in our DFT code, 3 runs (209 atoms): 51 to 215 s each on one H100.", "HISS single point with a search for lower states in our DFT code (210 atoms): 93 s on one H200.", "TASK single point with a search for lower states in our DFT code, 3 runs (209 atoms): 14 to 41 s each on one H100.", "TASK single point with a search for lower states in our DFT code (210 atoms): 315 s on 16 vCPUs (AMD EPYC).", "HSE06 relaxation in our DFT code (420 atoms): 94 s on one H200."]}